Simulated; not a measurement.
{"molecule": "YBr2(NH2)", "what": "The cross section and rate for the ionisation of amidodibromoyttrium by electrons, with its polarisability, in the gas", "formula": "H2Br2NY", "ligands": {"NH2": "amido"}, "about": "Each species is calculated as one molecule in vacuum, in its lowest form found. Molecules are chosen to fill series, and some have never been made.", "series": ["The ions of MBr2(NH2), in the gas", "The ions of Y(NH2)X2, in the gas", "The ions of YBr₃₋ₙ(NH2)ₙ, in the gas"], "method": {"structure": "The lowest form found of the neutral, a singlet, from starts that the learned potential OrbMol-v2 proposed. It was relaxed in ωB97X-D3(BJ), in PySCF.", "cross_section": "The binary-encounter-Bethe (BEB) model of Kim and Rudd (Phys. Rev. A 50, 3954), a formula with no fitted constant, on the binding and kinetic energies of Hartree–Fock orbitals from PySCF 2.15.1. Those are in def2-TZVP. The level with the largest share (96%) of the orbital that ωB97X-D3(BJ)'s ion lacks is moved to ωB97M-V's vertical ionisation energy, as is any that lies above that, and the others keep Hartree–Fock's energies, which are often too deep. The rates depend strongly on those levels, so they're rougher than the peak. It's the total over all the ions that a collision gives, but leaves out excitation followed by autoionisation. Orbitals of like energies are listed together. Atoms beyond Ne have that basis uncontracted, and SBKJC core potentials, after Huo and Kim (Chem. Phys. Lett. 319, 576). Ionisation from those cores is left out.", "on_G₀W₀'s_levels": "The same sum, on ωB97X-D3(BJ)'s orbitals in that basis, with their binding energies from PySCF's G₀W₀ (density-fitted, by analytic continuation), and with no level moved. Each estimates a band of the photoelectron spectrum, without spin–orbit coupling, though beyond about 20 eV a real band often breaks up into satellites. Levels that DFT puts deeper than 40 eV only keep DFT's energies, and are marked so. A level's make-up is Löwdin's, in the free atoms' orbitals.", "dipole_and_polarisability": "ωB97M-V without its VV10 term, in PySCF, with all electrons in x2c-TZVPPall and diffuse functions. The polarisability is the electronic part alone, from the dipole in small static fields."}, "checks_against_measurements": ["On 1 measured peak cross section of a transition metal's compound, BEB on Hartree–Fock's levels is off by 0.30 Å² (2.0%), but that is too few to judge. BEB on G₀W₀'s levels is off by 9.7%.", "The rates, and the cross sections away from the peak, aren't checked.", "On 23 measured first photoelectron bands of transition metals' compounds (mostly closed shells), G₀W₀ is off by a mean of 0.25 eV (2.6%) and at most 0.7 eV, which passes the limit of 5% that was set beforehand. Their deeper levels aren't checked.", "On 16 measured polarisabilities (of hydrides, halides, three metallocenes and OsO4), ωB97M-V is off by a mean of 0.31 Å³ (3.6%), which passes the limit of 6% that was set beforehand, as do its trends. It had no case like this one, so this counts as unchecked."], "vertical_ionisation_energy_eV": {"ωB97M-V": 9.89, "PBE0-D3(BJ)": 9.61, "r²SCAN-D4": 9.37, "B2GP-PLYP-D3(BJ)": 9.83, "CCSD(T)": 9.91}, "Hartree–Fock_orbitals_[binding_eV,kinetic_eV,electrons]": [[10.9, 35.1, 2, "moved to the ionisation energy"], [11.1, 17.7, 6], [11.3, 16.8, 2], [11.7, 20.2, 2], [12.3, 19.2, 2], [14.3, 41.6, 2], [17.3, 34.6, 2], [27.0, 14.3, 4], [29.6, 49.7, 2], [36.8, 35.8, 6], [61.9, 24.4, 2], [422.6, 601.9, 2]], "BEB_cross_section_Å²": {"10 eV": 0.013, "12 eV": 0.752, "15 eV": 3.4, "20 eV": 7.15, "30 eV": 11.4, "50 eV": 14.4, "70 eV": 14.7, "100 eV": 13.9, "200 eV": 10.6, "500 eV": 6.07, "1000 eV": 3.63}, "its_peak": {"eV": 65, "Å²": 14.7}, "BEB_rate_coefficient_for_Maxwellian_electrons_m³_per_s": {"kT = 2 eV": {"value": 4.8e-16, "with_the_methods'_highest_and_lowest_ionisation_energies": [4.8e-16, 5.3e-16]}, "kT = 3 eV": {"value": 4e-15, "with_the_methods'_highest_and_lowest_ionisation_energies": [4e-15, 4.3e-15]}, "kT = 5 eV": {"value": 2.5e-14, "with_the_methods'_highest_and_lowest_ionisation_energies": [2.5e-14, 2.6e-14]}, "kT = 10 eV": {"value": 1.2e-13, "with_the_methods'_highest_and_lowest_ionisation_energies": [1.2e-13, 1.2e-13]}}, "on_G₀W₀'s_levels": {"G₀W₀_levels_[binding_eV,kinetic_eV,electrons,make-up]": [[10.1, 37.0, 2, "84% N 2p"], [10.6, 17.9, 6, "94% Br 4p"], [10.8, 17.1, 2, "87% Br 4p"], [11.1, 20.4, 2, "88% Br 4p"], [11.6, 19.8, 2, "82% Br 4p"], [13.0, 41.9, 2, "67% N 2p"], [16.3, 35.4, 2, "64% N 2p, 32% H 1s"], [22.9, 14.6, 4, "90% Br 4s"], [25.8, 50.4, 2, "58% N 2s, 29% H 1s"], [33.4, 35.8, 6, "97% Y 4p"], [54.8, 24.5, 2, "98% Y 4s", "DFT's"], [391.5, 601.4, 2, "100% N 1s", "DFT's"]], "BEB_cross_section_Å²": {"12 eV": 1.22, "15 eV": 4.21, "20 eV": 8.21, "30 eV": 12.8, "50 eV": 15.9, "70 eV": 16.2, "100 eV": 15.2, "200 eV": 11.6, "500 eV": 6.55, "1000 eV": 3.92}, "its_peak": {"eV": 63, "Å²": 16.3}, "BEB_rate_coefficient_for_Maxwellian_electrons_m³_per_s": {"kT = 2 eV": 6.3e-16, "kT = 3 eV": 5e-15, "kT = 5 eV": 3e-14, "kT = 10 eV": 1.4e-13}, "agreement": "Its first level, at 10.07 eV, is 2% above ωB97M-V's vertical ionisation energy without its spin–orbit shift. Its peak is 10% above that on Hartree–Fock's levels, and its rate at kT = 3 eV is 24% above theirs."}, "in_ωB97M-V": {"dipole_moment_D": 2.64, "mean_polarisability_Å³": 13.7}, "atoms_in_ωB97X-D3(BJ)_Å": "Y 0.000 0.000 0.000; Br -0.719 1.322 -2.126; Br 2.304 -1.112 0.488; N -1.455 -0.192 1.504; H -2.398 0.177 1.479; H -1.344 -0.671 2.390", "run_times": ["ωB97X-D3(BJ) relaxations of a neutral species, with its vibrations, and its single points in four functionals and with spin–orbit coupling, and its ions at that structure, its Hartree–Fock orbitals and its dipole in small fields, in PySCF (6 atoms): 904 s on 4 vCPUs (AMD EPYC).", "ωB97X-D3(BJ) single points of a neutral and its cation, with the neutral's Hartree–Fock orbitals and G0W0 levels, in PySCF (6 atoms): 84 s on 4 vCPUs (AMD EPYC)."]}